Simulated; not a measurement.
{"formula": "MgZn2Cr3O8", "space_group": "R-3m", "property": "magnetocrystalline anisotropy and orbital moments", "method": {"name": "r²SCAN with spin–orbit coupling, by second variation with a local stand-in for r²SCAN's exchange–correlation kernel in the spins' response", "program": "dft", "known_error": "On 20 ferromagnetic metals in our tests, given their measured structures and orders, it had the measured easy direction for 15 and the anisotropy constant within a factor of two for 10, but another order can reverse its sign."}, "notes": ["The finest k-mesh has 2,744 points, with 88 empty bands and a smearing of 0.1 eV.", "The remaining notes are on the crystal's structure and ground state.", "r²SCAN+U can choose the wrong magnetic order, or give one to a crystal that really has none."], "caution": "The crystal's structure or ground state is in some doubt; see the notes after the results.", "values": {"anisotropy_constant_MJ_per_m3": null}, "structure": {"cell": {"a": 5.89, "c": 14.355}, "sites": [["Mg", "3a", 0, 0, 0], ["Zn", "6c", 0, 0, 0.3793], ["Cr", "9d", 0.5, 0, 0.5], ["O", "6c", 0, 0, 0.2403], ["O", "18h", 0.1531, 0.8469, 0.0922]], "relaxed_in": "r²SCAN+U (U = 1 eV on Cr)", "starting_structure": "a guess, made by putting other elements into another crystal's structure, and relaxing or resizing it with learned potentials"}, "ground_state": {"method": "r²SCAN+U", "program": "dft", "energy_above_hull_meV_per_atom": 9, "magnetic_order": "ferromagnetic"}, "notes_on_the_results": {"notes": ["None of the figures below is given as a value, since it is an oxide or a halide that comes out as a metal, which is often false and then spoils the anisotropy.", "Spin–orbit coupling is added to the collinear state by second variation. In r²SCAN the spin moments within atomic spheres are Cr 2.22 μB. This calculation leaves out the U, so its moments and gap differ from the ground state's. The net spin moment gives μ₀M = 0.65 T.", "The spins come out lying in the plane at right angles to c. Along c they cost 0.0136 meV per magnetic atom more, so K = −0.046 MJ/m³, to within about 0.011 from the k-points and their smearing.", "Orbital moments within atomic spheres, in second variation, with the spins along c and then along a, and positive where parallel to the atom's spin: Cr −0.030 and −0.030 μB.", "The remaining notes are on the crystal's structure and ground state.", "The crystal comes out as a metal with its U, which suits insulators: a U favours moments, and an order of charges or orbitals that would open a gap can be missed."]}, "run_times": {"this_property": ["r²SCAN single point with force-theorem magnetic anisotropy, 2 runs (14 atoms, 7×7×7 k-mesh, spin-polarised): 27 s and 66 s (14×14×14 k-mesh for the non-self-consistent bands) on 16 vCPUs (AMD EPYC).", "pymatgen, Ewald sums of magnetic dipoles: 1 s on 4 vCPUs (AMD EPYC).", "Together these used 25 vCPU-minutes."]}}